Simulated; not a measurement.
{"series": "Responses to fields and strains: Hf0.5Zr0.5O2 with n Sr on cation sites and n anion vacancies, in a cell of 32 formula units, as a (001) film at +2% strain", "what_changes": "the number n", "about": "These values are gathered from the members' own records, and the series may have further members that aren't given here. A pair of members is compared in the methods that have both. The methods disagree on it if two put it in opposite orders, each by more than any stated margin, and it's otherwise too close to tell if one is within that margin. Signs are counted likewise. A percentage is null where the mean size is within the margin. Agreement between methods doesn't show that they're right.", "quantities": [{"quantity": "the polar phase's static permittivity normal to the film", "methods_and_checks": ["DFT, for one domain at 0 K, from structures that the learned potential PET-MAD proposed. Each functional has its own relaxations. Against measurements, the static permittivity of stress-free cells in r²SCAN+rVV10 had errors of −31 to +145% (8 values) in HfO2 and its alloys and −11 to +27% (6 values) in ZrO2 and its alloys."], "members": [{"member": "n = 0 (Hf16Zr16O64)", "r²SCAN+rVV10": 25.7, "r²SCAN": 26.9, "PBEsol": 26.7, "LDA": 24.6}, {"member": "n = 1 (Zr16Hf15SrO63)", "r²SCAN+rVV10": 26.9, "r²SCAN": 28.4, "PBEsol": 27.9, "LDA": 25.7}, {"member": "n = 2 (Hf15Zr15Sr2O62)", "r²SCAN+rVV10": 27.3, "r²SCAN": 28.7, "PBEsol": 28.3, "LDA": 26.1}], "agreement": {"margin": 0.3, "all methods": {"on_each_member's_sign": {"agree": 3, "disagree": 0}, "on_each_pair's_order": {"agree": 2, "disagree": 0, "too_close_to_tell": 1}}, "r²SCAN against r²SCAN+rVV10": {"on_each_member's_sign": {"agree": 3, "disagree": 0}, "on_each_pair's_order": {"agree": 2, "disagree": 0, "too_close_to_tell": 1}, "mean_difference": 1.37, "mean_absolute_difference_as_percent_of_the_mean_size": 5.1, "mean_absolute_difference_in_changes_between_members_as_percent_of_their_mean_size": 18.8}, "PBEsol against r²SCAN+rVV10": {"on_each_member's_sign": {"agree": 3, "disagree": 0}, "on_each_pair's_order": {"agree": 3, "disagree": 0}, "mean_difference": 1.0, "mean_absolute_difference_as_percent_of_the_mean_size": 3.8, "mean_absolute_difference_in_changes_between_members_as_percent_of_their_mean_size": 0.0}, "LDA against r²SCAN+rVV10": {"on_each_member's_sign": {"agree": 3, "disagree": 0}, "on_each_pair's_order": {"agree": 3, "disagree": 0}, "mean_difference": -1.17, "mean_absolute_difference_as_percent_of_the_mean_size": 4.4, "mean_absolute_difference_in_changes_between_members_as_percent_of_their_mean_size": 6.3}}}, {"quantity": "the polar phase's e33, in C/m²", "methods_and_checks": ["DFT, for one domain at 0 K, from structures that the learned potential PET-MAD proposed. Each functional has its own relaxations. Signs are for an axis along the polarisation, as counted from the fluorite structure. This quantity wasn't checked against measurements in HfO2 or ZrO2."], "members": [{"member": "n = 0 (Hf16Zr16O64)", "r²SCAN+rVV10": -2.15, "r²SCAN": -2.11, "PBEsol": -2.08, "LDA": -2.17}, {"member": "n = 1 (Zr16Hf15SrO63)", "r²SCAN+rVV10": -2.1, "r²SCAN": -2.11, "PBEsol": -2.01, "LDA": -2.1}, {"member": "n = 2 (Hf15Zr15Sr2O62)", "r²SCAN": -1.97, "PBEsol": -1.89, "LDA": -2.0}]}, {"quantity": "the polar phase's d33 with its plane clamped, in pm/V", "methods_and_checks": ["DFT, for one domain at 0 K, from structures that the learned potential PET-MAD proposed. Each functional has its own relaxations. Signs are for an axis along the polarisation, as counted from the fluorite structure. This quantity wasn't checked against measurements in HfO2 or ZrO2."], "members": [{"member": "n = 0 (Hf16Zr16O64)", "r²SCAN+rVV10": -6.04, "r²SCAN": -5.87, "PBEsol": -6.06, "LDA": -6.19}, {"member": "n = 1 (Zr16Hf15SrO63)", "r²SCAN+rVV10": -6.19, "r²SCAN": -6.28, "PBEsol": -6.16, "LDA": -6.23}, {"member": "n = 2 (Hf15Zr15Sr2O62)", "r²SCAN": -6.31, "PBEsol": -6.2}]}, {"quantity": "the monoclinic phase's static permittivity normal to the film, with its long axis (when stress-free) in the film's plane and its twofold axis in the film's plane", "methods_and_checks": ["DFT, for one domain at 0 K, from structures that the learned potential PET-MAD proposed. Each functional has its own relaxations. Against measurements, the static permittivity of stress-free cells in r²SCAN+rVV10 had errors of −31 to +145% (8 values) in HfO2 and its alloys and −11 to +27% (6 values) in ZrO2 and its alloys."], "members": [{"member": "n = 0 (Hf16Zr16O64)", "r²SCAN+rVV10": 20.9, "r²SCAN": 21.4, "PBEsol": 22.1, "LDA": 21.0}, {"member": "n = 1 (Zr16Hf15SrO63)", "r²SCAN+rVV10": 20.9, "r²SCAN": 21.3, "PBEsol": 22.0, "LDA": 20.8}, {"member": "n = 2 (Hf15Zr15Sr2O62)", "r²SCAN+rVV10": 20.6, "r²SCAN": 21.1, "PBEsol": 21.7, "LDA": 20.5}], "agreement": {"margin": 0.2, "all methods": {"on_each_member's_sign": {"agree": 3, "disagree": 0}, "on_each_pair's_order": {"agree": 1, "disagree": 0, "too_close_to_tell": 2}}, "r²SCAN against r²SCAN+rVV10": {"on_each_member's_sign": {"agree": 3, "disagree": 0}, "on_each_pair's_order": {"agree": 1, "disagree": 0, "too_close_to_tell": 2}, "mean_difference": 0.467, "mean_absolute_difference_as_percent_of_the_mean_size": 2.2, "mean_absolute_difference_in_changes_between_members_as_percent_of_their_mean_size": null}, "PBEsol against r²SCAN+rVV10": {"on_each_member's_sign": {"agree": 3, "disagree": 0}, "on_each_pair's_order": {"agree": 2, "disagree": 0, "too_close_to_tell": 1}, "mean_difference": 1.13, "mean_absolute_difference_as_percent_of_the_mean_size": 5.4, "mean_absolute_difference_in_changes_between_members_as_percent_of_their_mean_size": null}, "LDA against r²SCAN+rVV10": {"on_each_member's_sign": {"agree": 3, "disagree": 0}, "on_each_pair's_order": {"agree": 2, "disagree": 0, "too_close_to_tell": 1}, "mean_difference": -0.0333, "mean_absolute_difference_as_percent_of_the_mean_size": 0.5, "mean_absolute_difference_in_changes_between_members_as_percent_of_their_mean_size": null}}}]}